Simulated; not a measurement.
{"formula": "ScPd3In2", "space_group": "P-3m1", "property": "Bader charges", "method": {"name": "r²SCAN, with Bader's analysis of the density", "program": "our DFT code", "known_error": "In our tests on over 100 crystals, our DFT code's and VASP's mean charges of an element differed by 0.01 e in the median, and by about 0.3 e at most, in perchlorates, where our DFT code's match a calculation with all the electrons."}, "notes": ["Sites are numbered by element in the order of the structure's list, and are given only where an element's atoms differ by 0.05 e or more.", "A Bader charge is not an oxidation state: in a salt it's usually smaller, and in an alloy it also counts how the atoms share the space.", "Our own script averages the atoms' charges, and gives any maximum of the density on a bond between two like atoms of a non-metal or metalloid to those atoms.", "Electrons between the atoms, as in an electride, count as an atom's unless the density has a maximum there."], "structure": {"cell": {"a": 4.624, "c": 11.298}, "sites": [["Sc", "2d", "1/3", "2/3", 0.1659], ["Pd", "2c", 0, 0, 0.2528], ["Pd", "2d", "1/3", "2/3", 0.4168], ["Pd", "2d", "1/3", "2/3", 0.9164], ["In", "1a", 0, 0, 0], ["In", "1b", 0, 0, 0.5], ["In", "2d", "1/3", "2/3", 0.6703]], "relaxed_in": "r²SCAN", "starting_structure": "a calculated one from the Alexandria database"}, "values": {"mean_charges_e": {"Sc": 1.64, "Pd": -0.86, "In": 0.46}, "charges_of_unlike_sites_e": {"Pd1": -0.87, "Pd2": -0.7, "Pd3": -0.99, "In1": 0.31, "In2": 0.62, "In3": 0.46}, "mean_basin_volumes_Å3": {"Sc": 10.5, "Pd": 20.0, "In": 17.1}}, "ground_state": {"method": "r²SCAN", "program": "our DFT code", "energy_above_hull_meV_per_atom": 4, "magnetic_order": "none"}, "run_times": {"this_property": ["Our DFT code, r²SCAN single point with Bader charges (12 atoms, 540 k-points): 36 s on 4 vCPUs (AMD EPYC)."]}}